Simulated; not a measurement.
{"material": "Ag(001) on TiO₂(101) (rutile structure)", "family": "metal films on oxides and halides", "design": {"metal": "Ag(001)", "substrate": "TiO2(101)"}, "interface": "Ag(001) on TiO₂(101) (rutile structure)", "metal_structure": "fcc", "model": "A clean film on a clean face, at 0 K. It is strained to a common cell with at least six of its atoms to a layer, and never to a smaller one or a multiple of that, even where the two lattices match, so it usually meets the face at many different sites. The work of adhesion is the work to part them, or twice the metal's surface energy if that is less. The contact angle follows from it by the Young–Dupré equation.", "method": "r²SCAN+rVV10 with PAW at 450 eV, in the DFT code. The learned potential PET-MAD searched for the face's reconstruction and the film's placing, and DFT relaxed the lowest that it found, with the ceramic's lower half held and the film's outer layers rigid. There is no dipole correction. Each material's crystal and surface energy, and an insulator's band edges, were calculated once beforehand, and aren't among this design's timed runs.", "check_against_measurements": {"summary": "The work of adhesion was compared with published wetting, mostly read at second hand (Harding 1970, Ogino 1973, Li 1992, Gladkikh 2015, and others). Nearly all is of liquid drops, whose works were divided by 0.78, the median ratio of the liquids' measured tensions to the calculated surface energies. On 46 pairs, changes were 0.73 J/m² off, against 0.84 for predicting none, but changes of substrate alone were no better than predicting none, and Fe, Co and Ni on silica came out about 1 J/m² too low. So the least change is supported only for a change of metal. A single contact angle, fitted to all pairs, does better, at 0.60. Pairs that reacted in the laboratory were left out, though some are allowed here, such as Ti on MgO. The angle was not scored, and the height and the barrier are unchecked. Three pairs that were found later, on Y₂O₃ and BaTiO₃, were missed by 0.4 to 0.6 J/m², and leave those figures nearly as they are. Only 16 of the listed crystals were compared, so the rest are unchecked, as are films of Sb, Bi and compounds.", "properties": {"work of adhesion": {"bar": "missed, with an error in a change of 0.73 J/m² where at most 0.45 was allowed, and 73% of signs right where 80% were needed", "least_change_taken_as_resolved": "0.8 J/m²"}}, "failed": {"a work of adhesion's change between two substrates": "an error in a change of 0.68 J/m², against a bar of 0.45 and 0.60 for predicting no change"}}, "warnings": ["A barrier below about 1 eV may be no barrier at all, since r²SCAN's Fermi level stops near its own conduction edge, which lies up to 0.8 eV below HSE06's.", "There is no Hubbard U, and no spin unless the metal is a magnet, so electrons that pass to the oxide's cations are poorly described."], "work_of_adhesion_J_per_m2": 0.83, "work_to_part_J_per_m2": 0.83, "work_to_part_before_sides_relax_J_per_m2": 0.91, "work_to_part_by_PET_MAD_J_per_m2": 0.57, "given_back_as_sides_relax_J_per_m2": {"film": 0.01, "ceramic": 0.08}, "contact_angle_degrees": 111, "metal_surface_energy_J_per_m2": 1.29, "ceramic_surface_energy_mean_of_both_faces_J_per_m2": 1.44, "first_layer_above_highest_ceramic_atom_angstrom": 2.14, "first_layer_to_nearest_ceramic_atom": {"Ag–O": {"least_angstrom": 2.29, "mean_angstrom": 2.55, "film_atoms": 6, "film_atoms_near_the_least": 4, "near_means_within_angstrom": 0.35}, "Ag–Ti": {"least_angstrom": 3.27, "mean_angstrom": 3.36, "film_atoms": 6, "film_atoms_near_the_least": 6, "near_means_within_angstrom": 0.35}}, "in_the_top_angstrom_of_a_cell_of_the_bare_face": "2 O and 2 Ti", "area_angstrom2": 50.0, "film_principal_strains": [0.0603, -0.0541], "angle_as_laid_between_film_shortest_in_plane_bond_and_face_shortest_repeat_degrees": 0.0, "k_mesh": [5, 3, 1], "electron_barrier_with_HSE06_edges_eV": 0.41, "ceramic_HSE06_gap_on_its_mesh_eV": 3.39, "barrier_range_over_the_middle_atoms_eV": 0.48, "barrier_definition": "The bulk's HSE06 conduction edge, lined up on the electrostatic potential at the slab's middle atoms, less the slab's r²SCAN+rVV10 Fermi level. The range is the span of those atoms' line-ups. That span is between single sites of a thin, relaxed slab, and isn't the mean's error. In 173 test designs the innermost atoms alone moved the mean by at most about 0.25 eV.", "bulk_HSE06_and_r2SCAN_edges_seconds_on_16_CPUs": 7, "structure_relaxed_by_PET_MAD": {"cell_angstrom": [[-5.452, 0.0, 0.0], [0.0, -9.167, 0.0], [0.0, 0.0, 28.307]], "elements": ["O", "O", "O", "O", "Ti", "Ti", "Ti", "Ti", "O", "O", "O", "O", "O", "O", "O", "O", "Ti", "Ti", "Ti", "Ti", "O", "O", "O", "O", "O", "O", "O", "O", "Ti", "Ti", "Ti", "Ti", "O", "O", "O", "O", "O", "O", "O", "O", "Ti", "Ti", "Ti", "Ti", "O", "O", "O", "O", "Ag", "Ag", "Ag", "Ag", "Ag", "Ag", "Ag", "Ag", "Ag", "Ag", "Ag", "Ag", "Ag", "Ag", "Ag", "Ag", "Ag", "Ag", "Ag", "Ag", "Ag", "Ag", "Ag", "Ag"], "positions_angstrom": [[-4.374, -1.323, 5.5], [-4.374, -5.907, 5.5], [-1.648, -0.968, 5.5], [-1.648, -5.552, 5.5], [-3.099, -4.825, 6.308], [-3.099, -0.242, 6.308], [-0.374, -2.05, 6.308], [-0.374, -6.633, 6.308], [-2.025, -3.198, 6.947], [-2.025, -7.781, 6.947], [-4.751, -3.677, 6.947], [-4.751, -8.261, 6.947], [-0.508, -1.374, 7.987], [-0.508, -5.957, 7.987], [-3.234, -0.918, 7.987], [-3.234, -5.501, 7.987], [-4.836, -4.426, 8.648], [-4.836, -9.01, 8.648], [-2.11, -2.449, 8.649], [-2.11, -7.032, 8.649], [-3.622, -3.189, 9.462], [-3.622, -7.772, 9.462], [-0.896, -3.686, 9.462], [-0.896, -8.27, 9.462], [-2.094, -1.401, 10.46], [-2.096, -5.984, 10.462], [-4.82, -0.89, 10.458], [-4.822, -5.475, 10.46], [-0.894, -4.736, 11.231], [-0.884, -0.142, 11.216], [-3.61, -2.149, 11.213], [-3.621, -6.722, 11.227], [-5.214, -3.214, 11.924], [-5.219, -7.79, 11.935], [-2.494, -3.67, 11.934], [-2.489, -8.245, 11.922], [-3.712, -1.387, 12.97], [-3.714, -5.968, 12.983], [-0.985, -0.904, 12.971], [-0.987, -5.49, 12.983], [-2.652, -4.381, 13.583], [-2.645, -8.978, 13.553], [-5.37, -2.482, 13.555], [-5.376, -7.08, 13.586], [-1.354, -3.25, 14.429], [-1.35, -7.866, 14.448], [-4.074, -3.592, 14.45], [-4.078, -8.21, 14.43], [-1.336, -5.716, 16.686], [-1.342, -2.558, 16.643], [-1.332, -8.782, 16.652], [-4.061, -5.74, 16.687], [-4.061, -2.667, 16.649], [-4.065, -8.888, 16.648], [-2.705, -7.278, 18.683], [-2.699, -4.18, 18.685], [-2.702, -1.143, 18.684], [0.027, -7.274, 18.689], [0.021, -4.175, 18.68], [0.024, -1.145, 18.684], [-1.342, -5.728, 20.769], [-1.342, -2.673, 20.769], [-1.342, -8.784, 20.769], [-4.068, -5.728, 20.769], [-4.068, -2.673, 20.769], [-4.068, -8.784, 20.769], [-2.706, -7.256, 22.807], [-2.706, -4.201, 22.807], [-2.706, -1.145, 22.807], [0.02, -7.256, 22.807], [0.02, -4.201, 22.807], [0.02, -1.145, 22.807]]}, "structure_relaxed_by_DFT": {"cell_angstrom": [[-5.452, 0.0, 0.0], [0.0, -9.167, 0.0], [0.0, 0.0, 28.307]], "elements": ["O", "O", "O", "O", "Ti", "Ti", "Ti", "Ti", "O", "O", "O", "O", "O", "O", "O", "O", "Ti", "Ti", "Ti", "Ti", "O", "O", "O", "O", "O", "O", "O", "O", "Ti", "Ti", "Ti", "Ti", "O", "O", "O", "O", "O", "O", "O", "O", "Ti", "Ti", "Ti", "Ti", "O", "O", "O", "O", "Ag", "Ag", "Ag", "Ag", "Ag", "Ag", "Ag", "Ag", "Ag", "Ag", "Ag", "Ag", "Ag", "Ag", "Ag", "Ag", "Ag", "Ag", "Ag", "Ag", "Ag", "Ag", "Ag", "Ag"], "positions_angstrom": [[-4.374, -1.323, 5.5], [-4.374, -5.907, 5.5], [-1.648, -0.968, 5.5], [-1.648, -5.552, 5.5], [-3.099, -4.825, 6.308], [-3.099, -0.242, 6.308], [-0.374, -2.05, 6.308], [-0.374, -6.633, 6.308], [-2.025, -3.198, 6.947], [-2.025, -7.781, 6.947], [-4.751, -3.677, 6.947], [-4.751, -8.261, 6.947], [-0.508, -1.374, 7.987], [-0.508, -5.957, 7.987], [-3.234, -0.918, 7.987], [-3.234, -5.501, 7.987], [-4.836, -4.426, 8.648], [-4.836, -9.01, 8.648], [-2.11, -2.449, 8.649], [-2.11, -7.032, 8.649], [-3.622, -3.189, 9.462], [-3.622, -7.772, 9.462], [-0.896, -3.686, 9.462], [-0.896, -8.27, 9.462], [-2.085, -1.407, 10.425], [-2.091, -5.991, 10.424], [-4.81, -0.885, 10.425], [-4.817, -5.468, 10.424], [-0.913, -4.727, 11.223], [-0.889, -0.132, 11.216], [-3.615, -2.16, 11.216], [-3.639, -6.732, 11.223], [-5.21, -3.206, 11.907], [-5.215, -7.776, 11.916], [-2.489, -3.683, 11.916], [-2.485, -8.253, 11.907], [-3.688, -1.387, 12.942], [-3.696, -5.962, 12.951], [-0.963, -0.906, 12.941], [-0.97, -5.496, 12.951], [-2.649, -4.408, 13.59], [-2.64, -8.991, 13.556], [-5.365, -2.469, 13.557], [-5.375, -7.05, 13.591], [-1.343, -3.251, 14.382], [-1.34, -7.862, 14.415], [-4.066, -3.598, 14.416], [-4.069, -8.207, 14.382], [-1.344, -5.71, 16.54], [-1.339, -2.578, 16.57], [-1.334, -8.814, 16.554], [-4.07, -5.74, 16.54], [-4.059, -2.636, 16.554], [-4.065, -8.877, 16.57], [-2.702, -7.256, 18.561], [-2.7, -4.199, 18.554], [-2.701, -1.139, 18.574], [0.026, -7.251, 18.554], [0.024, -4.195, 18.562], [0.024, -1.145, 18.573], [-1.339, -5.725, 20.609], [-1.339, -2.67, 20.609], [-1.339, -8.781, 20.609], [-4.065, -5.725, 20.609], [-4.065, -2.67, 20.609], [-4.065, -8.781, 20.609], [-2.702, -7.253, 22.647], [-2.702, -4.197, 22.647], [-2.702, -1.142, 22.647], [0.024, -7.253, 22.647], [0.024, -4.197, 22.647], [0.024, -1.142, 22.647]]}, "run_times": ["search of a film's placings with PET-MAD (72 atoms): 53 s on 16 vCPUs (AMD EPYC).", "r²SCAN+rVV10 relaxation of a slab, 5 runs (24 to 72 atoms): 24 to 151 s each on 16 vCPUs (AMD EPYC).", "r²SCAN+rVV10 levels of a slab (72 atoms): 53 s on 16 vCPUs (Intel Xeon)."]}